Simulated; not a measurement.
{"formula": "BaNbS4", "space_group": "C2/c", "property": "orbital make-up of the electronic states", "method": {"name": "r²SCAN+rVV10, with Löwdin's projections of the states", "program": "our DFT code", "known_error": "In our tests on 61 crystals, our DFT code and VASP agreed within 0.05 eV on a centre and 1 point on a share nine times in ten, but another choice of orbitals often changes a share by 10 to 60% of itself, and typically moves a centre by 0.1 eV, or by 0.3 for an early metal's d and 0.7 for a metal's p."}, "notes": ["Our DFT code projects the states on free atoms' orbitals, made orthogonal by Löwdin's method, and our own script averages over energy, so counts and shares are approximate.", "A shell's centre is the mean energy of the middle 80% of its filled states, over all its element's atoms, and its marks are the means around their 10% and 90% points. Its count includes its share of the bonds, so a formally empty shell has one too.", "Energies are from the Fermi level, and states are counted down to −17 eV. A shell may have gaps between its marks, so its centre is a mean and needn't be a level. Weight in a distant band can pull a mark far out, and the centre too.", "Densities of states are of both spins, and are converged to about 5%, except beside narrow peaks and in dips. Those at the Fermi level are averaged over about 0.1 eV, so beside a steep edge they take in its tail.", "The rest of the states lies in shells that aren't named, such as most elements' outer s, or in no orbital, as between the atoms. Most metals' empty p shells aren't projected on, so their neighbours' counts and shares take in part of that weight.", "The empty d shell of Ba is projected on for the shares, and not for the counts.", "The d shell of Ba is wide enough to take in part of the neighbours' states, so its weight at the Fermi level can be too high.", "These states are calculated without spin–orbit coupling, which would split Ba 5p."], "values": {"filled_shells": {"Ba 5p": {"electrons_per_atom": 6.0, "centre_eV": -13.21, "lower_mark_eV": -13.8, "upper_mark_eV": -12.1}, "Nb 4d": {"electrons_per_atom": 4.0, "centre_eV": null, "lower_mark_eV": null, "upper_mark_eV": -0.3}, "S 3p": {"electrons_per_atom": 4.6, "centre_eV": -3.49, "lower_mark_eV": -5.9, "upper_mark_eV": -1.4}}, "states_at_the_fermi_level_per_eV_per_atom": 0.24, "mean_states_per_eV_per_atom_in_ranges_from_the_fermi_level": {"−1.5 to 0 eV": 0.39, "−0.3 to 0 eV": 0.45, "0 to 0.3 eV": 0.18, "0 to 1.5 eV": 0.3}, "shares_at_the_fermi_level_percent": {"Nb 4d": 64, "S 3p": 29, "Ba 5d": 3, "the rest": 4}, "states_at_the_fermi_level_per_eV_per_atom_of_its_element": {"Ba 5d": 0.037, "Nb 4d": 0.91, "S 3p": 0.1}}, "structure": {"cell": {"a": 7.408, "b": 13.67, "c": 6.002, "beta": 96.2}, "sites": [["Ba", "4e", 0, 0.1314, 0.25], ["Nb", "4e", 0, 0.5379, 0.25], ["S", "8f", 0.0916, 0.2911, 0.6314], ["S", "8f", 0.2297, 0.4502, 0.0897]], "relaxed_in": "r²SCAN+rVV10", "starting_structure": "a calculated one from the Alexandria database"}, "ground_state": {"method": "r²SCAN+rVV10", "program": "our DFT code", "energy_above_hull_meV_per_atom": 129, "magnetic_order": "none"}, "notes_on_the_results": {"notes": ["Part of Nb 4d lies far down, among the s bands, which pull its lower mark down to −9.6 eV, and can pull its centre too, which comes out at −3.61 eV, so neither is given as a value.", "Within 1.5 eV of the Fermi level the density of states, per eV and atom and averaged over about 0.1 eV, is highest (1.12) at −1.25 eV. It stays above half of that from −1.58 to −1.07 eV, which reaches beyond those 1.5 eV. Unaveraged, it is under 0.002, as in a gap or a very light band, from about −0.97 to −0.57 eV."]}, "run_times": {"this_property": ["Our DFT code, r²SCAN+rVV10 single point with density of states, 2 runs (12 atoms, 6×6×6 k-mesh, 1,100-point k-mesh for the density of states): 43 to 47 s each on 16 vCPUs (AMD EPYC).", "Of these, the runs added for the analysis of the shells (methods run: r²SCAN+rVV10) used 13 vCPU-minutes.", "Of these, the runs added for the analysis of the Fermi level (methods run: r²SCAN+rVV10) used 11 vCPU-minutes.", "A calculation may also rest on runs that weren't added for it."]}}